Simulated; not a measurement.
{"formula": "Sn4GeSe6", "space_group": "Cc", "property": "band gap", "method": {"name": "HSE06, without phonons or spin–orbit coupling, but for the values that name the coupling", "program": "dft", "known_error": "In our tests on 150 semiconductors to which it gave 1 to 4 eV, HSE06 missed the measured gap by 0.3 eV on average, and was up to about 1 eV too narrow in ionic ones."}, "notes": ["HSE06's band edges were sought on its k-mesh, at points where the ground state's bands lie at or near their edges, and where its own levels pointed to a narrower gap. So a place that symmetry doesn't fix is usually taken from those bands, and is only rough.", "The change that spin–orbit coupling makes to the gap is from HSE06 made self-consistent with it.", "In our tests on 16 gaps under 4 eV, HSE06 with the coupling was 0.2 eV narrower than measured on average, and it can be 1 eV narrower in an ionic crystal.", "Coordinates of k are in the reciprocal axes of the conventional cell."], "caution": "The crystal's structure or ground state is in some doubt; see the notes after the results.", "structure": {"cell": {"a": 17.235, "b": 7.024, "c": 13.089, "beta": 121.99}, "sites": [["Sn", "4a", 0, 0.0887, 0], ["Sn", "4a", 0.0021, 0.3666, 0.2712], ["Sn", "4a", 0.1756, 0.1656, 0.7965], ["Sn", "4a", 0.3183, 0.2919, 0.1978], ["Ge", "4a", 0.2515, 0.2339, 0.5793], ["Se", "4a", 0.0197, 0.2426, 0.8204], ["Se", "4a", 0.0912, 0.25, 0.5125], ["Se", "4a", 0.146, 0.2043, 0.2083], ["Se", "4a", 0.2843, 0.4983, 0.5037], ["Se", "4a", 0.3055, 0.0321, 0.0262], ["Se", "4a", 0.3461, 0.2341, 0.792]], "relaxed_in": "r²SCAN+rVV10", "starting_structure": "a calculated one from the Alexandria database"}, "values": {"band_gap_eV": 1.13, "gap_type": "indirect", "valence_top_at": "near k = (0.58, 0.04, −0.39)", "conduction_bottom_at": "near k = (0.25, 0, −0.25)", "least_direct_gap_eV": 1.19, "least_direct_gap_at": "near k = (0.48, 0, −0.35)", "band_gap_with_spin_orbit_eV": 1.06, "least_direct_gap_with_spin_orbit_eV": 1.1}, "ground_state": {"method": "r²SCAN+rVV10", "program": "dft", "energy_above_hull_meV_per_atom": 110, "band_gap_eV": 0.8, "band_gap_with_spin_orbit_eV": 0.75, "magnetic_order": "none"}, "notes_on_the_results": {"notes": ["At their nearest, the two edges' k-points lie 0.12 Å⁻¹ apart.", "The remaining notes are on the crystal's structure and ground state.", "The crystal's relaxation moved far from the starting structure."]}, "run_times": {"this_property": ["HSE06 single point with band energies, 2 runs (22 atoms): 76 s (12 k-points, bands at 3 k-points) and 2.4 min (24 k-points, bands at 6 k-points) on 32 vCPUs (Intel Xeon).", "HSE06+SOC single point with band energies (22 atoms, 12 k-points, bands at 3 k-points): 11 min on 32 vCPUs (Intel Xeon).", "Together these used 7.6 vCPU-hours."]}}